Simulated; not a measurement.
{"formula": "Ca3Pd4Ge4", "space_group": "I-43m", "property": "Bader charges", "method": {"name": "r²SCAN, with Bader's analysis of the density", "program": "our DFT code", "known_error": "In our tests on over 100 crystals, our DFT code's and VASP's mean charges of an element differed by 0.01 e in the median, and by about 0.3 e at most, in perchlorates, where our DFT code's match a calculation with all the electrons."}, "notes": ["A Bader charge is not an oxidation state: in a salt it's usually smaller, and in an alloy it also counts how the atoms share the space.", "Our own script averages the atoms' charges, and gives any maximum of the density on a bond between two like atoms of a non-metal or metalloid to those atoms.", "Electrons between the atoms, as in an electride, count as an atom's unless the density has a maximum there."], "caution": "The crystal's structure or ground state is in some doubt; see the notes after the results.", "structure": {"cell": {"a": 7.693}, "sites": [["Ca", "6b", 0, 0.5, 0.5], ["Pd", "8c", 0.14, 0.14, 0.14], ["Ge", "8c", 0.3166, 0.3166, 0.3166]], "relaxed_in": "r²SCAN", "starting_structure": "a guess, made by putting other elements into a known structure and scaling its cell"}, "values": {"mean_charges_e": {"Ca": 1.41, "Pd": -0.8, "Ge": -0.26}, "mean_basin_volumes_Å3": {"Ca": 15.1, "Pd": 22.5, "Ge": 23.1}}, "ground_state": {"method": "r²SCAN", "program": "our DFT code", "energy_above_hull_meV_per_atom": 105, "magnetic_order": "none"}, "notes_on_the_results": {"notes": ["The remaining notes are on the crystal's structure and ground state.", "Another structure of this formula, one from OQMD in space group Immm, lies 78 meV per atom below the crystal."]}, "run_times": {"this_property": ["Our DFT code, r²SCAN single point with Bader charges (11 atoms, 8×8×8 k-mesh): 59 s on 4 vCPUs (Intel Xeon)."]}}